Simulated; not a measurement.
{"formula": "Ca2Au5Sn", "space_group": "I4mm", "property": "optical response and colour of a metal", "method": {"name": "r²SCAN", "program": "dft", "known_error": "In our tests on 21 metals, its reflectance near 633 nm missed the measured one by 4 percentage points in the median, but by 19 to 28 in copper, TiN and AuAl₂, and in an earlier test by 38 in VN."}, "notes": ["The spectrum is that of independent particles, without local fields or spin–orbit coupling. The free electrons' damping isn't calculated, but taken as 0.1 eV. The transitions between bands are smeared by 0.1 eV, and their lifetimes, which would smooth peaks and dips, are left out.", "A reflectance is a flat surface's at normal incidence, and the colour is that of its mirror reflection in daylight. They and ε are means over polarisations. The film is free-standing and has that mean ε, and the sunlight is AM1.5G. The sphere is far smaller than the wavelength, and a value for a range is a mean over photon energy.", "r²SCAN puts the filled d bands of Au too high, so any transitions from them begin too low, in a true metal by some tenths of an eV.", "The lowest plasmon is taken as the first energy at which ε₁ rises through zero with an ε₂ under 2, or under 5 if that zero is sharp. The strongest peak of energy loss can lie far higher. Over 8 eV ε₁ often grazes zero, so the plasmon can be many eV wide, and another zero could have counted. Its energy hasn't been tested against measurement."], "caution": "The crystal's structure or ground state is in some doubt; see the notes after the results.", "values": {"unscreened_plasma_energy_of_free_electrons_eV": 5.21, "least_unscreened_plasma_energy_over_polarisations_eV": 4.09, "polarisation_of_plasmon_and_onset": "across c", "lowest_plasmon_eV": 10.56, "interband_onset_eV": null, "reflectance_percent": {"450 nm": 70, "550 nm": 72, "633 nm": 71, "650 nm": 70}, "permittivity_at_633_nm": {"ε1": -13, "ε2": 16}, "interband_ε2": {"0.5 eV": 68, "0.75 eV": 42, "1 eV": 33, "1.25 eV": 25, "1.5 eV": 22, "2 eV": 15, "3 eV": 4.7, "5 eV": 4.7}, "plasmonic_quality_−ε1/ε2_at_633_nm": 0.83, "colour_CIELAB": {"L*": 88, "a*": -1, "b*": 2, "C*": 2}, "sunlight_absorbed_by_an_opaque_piece_percent": 28, "daylight_through_a_10_nm_film_percent": 29, "width_of_hyperbolic_range_eV": 0.0, "absorption_of_a_small_sphere_in_water_um2_per_um3": {"400 to 700 nm": 24, "700 to 1350 nm": 4.0}, "mean_interband_ε2_from_800_to_2500_nm": 35}, "structure": {"cell": {"a": 6.634, "c": 8.2}, "sites": [["Ca", "4b", 0, 0.5, 0], ["Au", "2a", 0, 0, -0.0027], ["Au", "8c", 0.2141, 0.2141, 0.7458], ["Sn", "2a", 0, 0, 0.3298]], "relaxed_in": "r²SCAN", "starting_structure": "a calculated one from the Alexandria database"}, "ground_state": {"method": "r²SCAN", "program": "dft", "energy_above_hull_meV_per_atom": 120, "magnetic_order": "none"}, "notes_on_the_results": {"notes": ["The free electrons' plasma energy is 5.21 eV (5.7 across c and 4.1 along c). The plasmon is given for light polarised across c, where the crystal conducts best. With the transitions between bands, the lowest plasmon lies at 10.56 eV, where that polarisation's ε₁ rises through zero and ε₂, with the free electrons' part, is 1.2.", "For light polarised across c, the ε₂ of the transitions between bands is already over 1 at 0.3 eV, the lowest energy that is looked at, so no onset is given. A clear window, in which it stays under 1 just above the plasmon, is looked for only where the plasmon lies under 5 eV.", "At 633 nm, by axis, ε is −18 + 14i across c and −3.9 + 20i along c. Depending on the polarisation, it reflects 77% across c and 58% along c, a contrast of 19 points.", "Between 0.5 and 5 eV, a small sphere of it in water absorbs with its most prominent peak at 3.73 eV, where its cross-section for each volume is 80 μm² per μm³ and ε is −1.4 + 3.8i for the polarisation that absorbs most. The sphere's plasmon needs ε₁ near −3.5 and a small ε₂.", "From 3.99 eV to 5.37 eV, ε₁ is negative for one polarisation and positive for another, and that is the widest of several such stretches. But to count as hyperbolic it has to be larger in size than ε₂ in both, and no such range is 0.05 eV wide. Within that stretch it comes nearest at 4.15 eV, where ε is −1.1 + 4.3i across c and 1.0 + 3.9i along c.", "The remaining notes are on the crystal's structure and ground state.", "The crystal's relaxation moved far from the starting structure."]}, "run_times": {"this_property": ["r²SCAN single point with independent-particle optics (8 atoms, 7×7×7 k-mesh, 129 bands, k·p interpolation between the k-points): 2.6 min on 4 vCPUs (Intel Xeon)."]}}